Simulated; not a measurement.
{"formula": "Y4Ni3Pt", "space_group": "Pm", "property": "surface energy and work function", "of": {"face": "(1 0 1)", "terminations": ["half a plane of Y, with Y at 0.45 Å, Y at 1.61 Å, Ni at 1.74 Å and Pt at 2.01 Å beneath it as cut", "half a plane of Y, with Y at 1.12 Å, Ni at 1.30 Å and Ni at 1.53 Å beneath it as cut"]}, "method": {"name": "r²SCAN on a slab", "program": "dft", "known_error": "In our r²SCAN tests, work functions were 0.2 eV too low on average and up to 0.7 (37 faces of 16 crystals), and five elements' mean surface energies within 21% of measurement; compounds' are untested."}, "notes": ["The slab has no spin, so any moment that Ni would take up at the face is left out.", "The surface stress is rough: in our test on one face of a metal, it went from 0.8 to 1.9 N/m with the mesh and the thickness.", "The cut leaves half of one plane on each side, and a face that ends in a whole plane can have very different values.", "The cut breaks 18.5 Y–Y (3.57 to 3.66 Å), 17.2 Y–Ni (2.87 to 3.04 Å) and 5.3 Y–Pt (2.94 Å) bonds per nm², for the two new faces together.", "The slab's two sides differ, so its energy and stress are their means, and any pair of numbers is in the order of the terminations.", "The slab is bare and stoichiometric. A learned potential (PET-OMat) chose its cut and starting positions, from which r²SCAN relaxed it, with its middle held. A reconstruction may have been missed, and no other thickness was tried.", "The values leave out spin–orbit coupling."], "structure": {"cell": {"a": 5.499, "b": 4.189, "c": 7.177, "beta": 89.97}, "sites": [["Y", "1a", 0, 0, 0], ["Y", "1a", 0.2354, 0, 0.5078], ["Y", "1b", 0.4976, 0.5, 0.1418], ["Y", "1b", 0.7301, 0.5, 0.6455], ["Ni", "1a", 0.4849, 0, 0.8588], ["Ni", "1a", 0.7277, 0, 0.3664], ["Ni", "1b", 0.25, 0.5, 0.7906], ["Pt", "1b", -0.002, 0.5, 0.2848]], "relaxed_in": "r²SCAN", "starting_structure": "a calculated one from the Open Quantum Materials Database", "slab": {"atoms": 48, "thickness_A": 13.1, "surface_cell": {"a": 4.19, "b": 18.08, "gamma": 90.0}}}, "values": {"mean_surface_energy_J_per_m2": 1.28, "work_function_eV": [2.82, 2.9], "mean_tensile_surface_stress_averaged_over_directions_N_per_m": 1.1, "outer_atoms_move_out_from_slab_middle_A": [{"Y": -0.14}, {"Y": -0.23}]}, "ground_state": {"method": "r²SCAN", "program": "dft", "energy_above_hull_meV_per_atom": 1, "magnetic_order": "none"}, "notes_on_the_results": {"notes": ["Another cut of this face gives 1.23 J/m², as the mean of its two sides."]}, "run_times": {"this_property": ["The learned potential PET-OMat, first guess at the structure, which DFT may not use (8 atoms): 8 s on 4 vCPUs (AMD EPYC).", "The learned potential PET-OMat, screening and relaxations of candidate slabs, 3 runs (at most 112 atoms): from 47 s (1 face) to 5.1 min (15 faces) on 16 vCPUs (AMD EPYC), summing to 6.7 min.", "r²SCAN relaxation in a fixed cell, 6 runs (cell with vacuum): from 35 s (16 atoms, 63 k-points, 5 steps) to 5.4 min (48 atoms, 27 k-points, 5 steps) on 16 vCPUs (Intel Xeon), summing to 13 min.", "r²SCAN single point, 11 runs: from 22 s (8 atoms, 1,248 k-points) to 2.6 min (48 atoms, 52 k-points, cell with vacuum) on 16 vCPUs, summing to 14 min.", "Together these used 9.1 vCPU-hours.", "These runs were for 6 cuts of its faces together."]}}